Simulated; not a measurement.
{"formula": "ScFe6Ga6", "space_group": "Immm", "property": "magnetic moments under pressure", "method": {"name": "r²SCAN, from cells of slightly less and more volume with the shape and atoms relaxed, at 0 K", "program": "dft", "known_error": "In our tests of r²SCAN on three strongly magnetic metals, the net moment's fall with pressure was within 12% of the measured one in two of them, but three times too small in YFe₂, and in 29 crystals whose d ln m/d ln V was 1 or more, another meta-GGA found no magnetic order in half, and typically differed by a factor of two in the rest."}, "notes": ["The remaining notes are on the crystal's structure and ground state.", "r²SCAN can give a metal moments that are too large, or that the real one lacks, and can choose the wrong order."], "caution": "Some of these results are doubtful; see the notes after them.", "values": {"log_moment_slope_with_log_volume": 1.15, "hydrostatic_bulk_modulus_GPa": 126}, "structure": {"cell": {"a": 4.974, "b": 8.453, "c": 8.561}, "sites": [["Sc", "2a", 0, 0, 0], ["Fe", "4h", 0, 0.2571, 0.5], ["Fe", "8k", 0.25, 0.25, 0.25], ["Ga", "4g", 0, 0.3278, 0], ["Ga", "4i", 0, 0, 0.3416], ["Ga", "4j", 0.5, 0, 0.1791]], "relaxed_in": "r²SCAN", "starting_structure": "a measured one from the Crystallography Open Database"}, "ground_state": {"method": "r²SCAN", "program": "dft", "energy_above_hull_meV_per_atom": 0, "magnetic_order": "ferromagnetic"}, "notes_on_the_results": {"notes": ["With 2% less and more volume (steps of 0.02 in ln V), and the shape and atoms relaxed, in the same magnetic order, the pressure changes by +2.65 and −2.41 GPa, which is a bulk modulus of 126 GPa. Each 1% of volume changes a by 0.33%, b by 0.35% and c by 0.32%.", "The integral of the spin density's size, which is 1.28 μB per atom, changes by −2.37% when squeezed and by +2.25% when stretched, so d ln m/d ln V is 1.15. The net moment changes by −0.188 and +0.167 μB per formula unit.", "Its elastic constants give a hydrostatic bulk modulus of 134 GPa instead, so the modulus and any slopes are rough."]}, "run_times": {"this_property": ["r²SCAN relaxation in a fixed cell, 6 runs (13 atoms, 500 k-points, spin-polarised): from 23 s (1 step) to 45 s (3 steps) on 16 vCPUs (AMD EPYC), summing to 3.8 min."]}}